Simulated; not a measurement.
{"material": "amorphous Hf₆₂Mg₁₇Zr₁₅Si₆ oxynitride with 11% N", "nominal_atomic_percent": {"Hf": 22.67, "Mg": 6.22, "N": 6.98, "O": 56.45, "Si": 2.19, "Zr": 5.49}, "how_its_cells_were_made": "The learned potential PET-MAD-S 1.6 cooled 6 melts of about 99 atoms (starting temperature 4100 to 4500 K) at 89 to 270 K/ps, with its pressure corrected to DFT's, to 45% of their starting temperature, and then to 300 K in a few ps. VASP, in r²SCAN+rVV10 without spin, then relaxed each glass's atoms and volume at 0 K. Springs kept the hot anions from pairing. So fast a quench leaves more disorder than a real glass has, and the composition may really crystallise or unmix.", "cell": "Number 1 of 6. One cell's values scatter about the glass's.", "atoms_in_the_cell": {"Hf": 22, "Mg": 6, "N": 6, "O": 55, "Si": 2, "Zr": 5}, "structure": {"method": "A learned potential's quench, last relaxed in r²SCAN+rVV10 by our DFT code.", "cubic_cell_side_angstrom": 10.694, "positions_angstrom": {"Hf": [[9.93, 7.11, 6.12], [6.71, 8.49, 10.58], [0.32, 6.75, 9.05], [6.81, 5.94, 5.52], [9.23, 3.48, 5.71], [8.96, 3.18, 10.5], [0.81, 8.55, 1.11], [3.49, 9.44, 4.79], [7.35, 0.22, 2.09], [0.44, 3.78, 3.33], [8.75, 8.34, 3.61], [8.96, 6.1, 1.17], [2.19, 10.11, 9.5], [3.77, 4.23, 2.75], [6.96, 2.12, 8.15], [1.49, 1.33, 1.4], [1.46, 4.33, 7.12], [3.49, 7.05, 10.47], [0.12, 0.15, 4.54], [4.8, 1.83, 10.68], [1.34, 4.6, 0.37], [5.51, 2.35, 5.2]], "Mg": [[7.92, 5.76, 8.64], [7.99, 0.65, 5.32], [4.79, 4.53, 8.01], [9.66, 10.26, 10.01], [3.02, 1.17, 6.59], [5.61, 4.95, 0.42]], "N": [[5.3, 7.26, 0.76], [0.99, 6.46, 7.07], [9.91, 1.26, 5.89], [3.05, 9.06, 0.49], [7.74, 4.48, 0.98], [0.58, 10.49, 0.61]], "O": [[0.06, 6.51, 4.29], [5.24, 6.81, 4.65], [7.99, 9.99, 0.38], [3.42, 5.12, 0.71], [0.48, 10.52, 8.55], [6.54, 4.11, 4.59], [10.2, 8.95, 5.09], [4.27, 8.68, 6.51], [2.28, 8.1, 8.81], [4.59, 0.41, 5.52], [7.79, 6.51, 2.95], [8.82, 5.39, 5.89], [8.86, 10.47, 3.52], [3.91, 3.07, 4.35], [6.39, 5.58, 7.35], [10.63, 5.05, 1.87], [2.94, 0.28, 2.48], [10.14, 3.58, 7.56], [5.19, 3.52, 9.72], [2.3, 5.53, 3.45], [2.5, 7.6, 5.14], [8.92, 1.46, 9.13], [7.01, 8.93, 2.64], [9.77, 7.91, 1.95], [5.96, 8.67, 8.83], [7.99, 1.95, 1.25], [4.37, 8.93, 3.01], [7.94, 7.7, 5.36], [3.3, 5.0, 6.73], [0.49, 1.67, 3.19], [7.57, 2.5, 6.23], [9.28, 7.03, 8.01], [5.18, 2.82, 1.72], [7.87, 6.95, 10.34], [5.32, 10.64, 1.21], [7.02, 0.22, 6.98], [5.51, 5.16, 2.46], [2.05, 3.35, 1.97], [2.91, 1.29, 10.54], [7.77, 3.77, 8.97], [1.77, 2.31, 7.45], [9.13, 3.48, 3.64], [1.44, 6.71, 0.29], [10.43, 8.37, 10.04], [5.15, 2.63, 7.15], [5.89, 0.84, 9.3], [0.27, 2.76, 0.2], [6.76, 1.45, 3.75], [4.18, 6.31, 8.79], [1.63, 8.21, 2.94], [0.62, 3.89, 5.26], [1.6, 4.83, 9.1], [1.96, 10.6, 5.33], [3.49, 0.06, 8.16], [9.95, 5.23, 10.16]], "Si": [[3.9, 9.88, 1.73], [1.59, 6.93, 3.94]], "Zr": [[10.59, 1.57, 7.79], [3.08, 7.02, 7.15], [7.14, 3.51, 2.64], [5.35, 10.07, 7.62], [5.79, 7.23, 2.79]]}}, "density": {"method": "The volume that VASP's r²SCAN+rVV10 gave after the learned potential's quench.", "known_error": "It was 4% from the measured density (root mean square) in 45 oxide glasses and dense films.", "g_per_cm3": 7.54}, "thermal_conductivity": {"method": "Calculated by the harmonic theory of Allen and Feldman, in r²SCAN+rVV10 without spin, by our plane-wave PAW DFT code. That relaxed the cell's atoms again at its volume, to 0.003 eV/Å, and found its force constants by perturbation theory, at 500 eV and Γ. They were interpolated to 4×4×4 wavevectors, with the long-ranged forces of the Born charges. A mode's diffusivity sums its couplings to the others by the heat flux, and we gave that sum's delta function a Gaussian's standard deviation of 1.2 meV, which is four spacings of the lower half of the modes. The modes have Bose–Einstein statistics, and the structure is frozen at every temperature. Anharmonicity, the long free paths of sound waves, any electrons' heat and a film's interfaces are left out.", "known_error": "It usually reads low, and it failed its check on films. For about 55 bulk oxide glasses at room temperature, it gave a median 0.8 of the measured value, and 0.65 to 1.1 for eight in ten. About a quarter of those were measured as diffusivities, which we multiplied by our own heat capacities. For 19 oxide and nitride films the median was 0.8 too, but that range was 0.5 to 1.6, and it predicted the changes between one laboratory's films no better than assuming none. In–Zn and In–Ga–Zn oxides read 0.45 to 0.75, and no oxide of Hf or Zr could be checked. Other temperatures are nearly unchecked, and the cold values can be much lower still, as Si₃N₄'s was at 100 K.", "cautions": ["Some of these results are doubtful; see the notes after them."], "at_300_k_w_per_m_k": 0.784, "along_x_y_and_z_at_300_k_w_per_m_k": [0.749, 0.799, 0.804], "by_temperature_w_per_m_k": {"100 K": 0.394, "150 K": 0.54, "200 K": 0.648, "250 K": 0.727, "300 K": 0.784, "400 K": 0.855, "500 K": 0.895, "600 K": 0.92}, "notes_on_the_results": {"cautions": ["In this cell, some interpolated modes away from Γ are imaginary, and are left out."]}}, "dielectric_response": {"method": "Perturbation theory in r²SCAN+rVV10 by our DFT code, on a shifted 2×2×2 mesh, with the ions' part from the harmonic modes at Γ. One soft mode can dominate that part in a cell.", "known_error": "These weren't themselves checked against measurements. In 356 oxide cells both constants were a median 2% above those of a method in VASP, whose static constant erred by about 25% against measured oxides. That one was 1.6 to 1.8 times too high for five of nine films with much La or Zr, and only 0.4 to 0.6 of the four highest measured constants, those of Nb₂O₅, SrTa₂O₆, LaLuO₃ and a bismuth borate.", "electronic_dielectric_constant": 4.22, "static_dielectric_constant": 20.5, "mean_born_charges_e": {"Hf": 4.81, "Mg": 2.22, "N": -2.94, "O": -2.41, "Si": 3.49, "Zr": 4.86}}, "notes_on_the_results": {"remarks": ["1 of the 6 melts showed Bragg peaks at first, and ended amorphous only when cooled again, faster."]}, "run_times": ["r²SCAN+rVV10 relaxation, perturbation theory with a field and Allen–Feldman sums in our DFT code (96 atoms): 882 s on 16 vCPUs (AMD EPYC)."]}